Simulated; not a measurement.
{"material": "amorphous Ti₀.₇Al₀.₃O₁.₈₅ on SiGe₃", "family": "amorphous insulators on silicon, germanium and other cubic channels", "design": {"channel": "SiGe3", "host": "Ti", "guest": "Al", "share": 0.3, "nitrogen": 0}, "what": "one cell of amorphous Ti₀.₇Al₀.₃O₁.₈₅", "formula": "Al12Ti28O74", "method": "Quenched from the melt with the learned potential PET-MAD, which also gave the vibrations, and relaxed with its cell in r²SCAN (our DFT code). The gap with vibrations is from one snapshot, so its difference from the gap at rest is noisy. A gap is at Γ. It passes over one filled level for every 20 anions, and up to as many empty ones that are spread over fewer than ten atoms. The number of empty levels that are passed over is 0 in r²SCAN, 0 in HSE06, and in dielectric-dependent PBE0 0 at rest and 1 in the snapshot. So those four gaps may not all end on the same level. With no empty level passed over in each, and the same filled ones, the gaps would be 3.36, 4.55, 5.43 and 5.03 eV. Our DFT code is version 0.2.0, and VASP is version 6.6.1, in our patched build r10. PET-MAD gives forces in two ways, as the gradient of its energy and by a quicker direct prediction, which needn't agree with it. This cell was quenched with the gradient, and the glasses in the method's own check against measurements with the direct forces. The optical permittivity is from r²SCAN in VASP.", "check_against_measurements": {"summary": "This method failed its check, against internal photoemission from one group on 12 channels and photoemission from seven groups on silicon. Between channels, a change in the insulator's conduction edge over the channel's valence edge was 0.68 eV off (root mean square), where 0.5 was allowed and predicting no change gives 0.70. A change of insulator was 0.69 eV off for electrons, against 0.64, and 0.87 for holes, against 0.92. Without silica, both were about twice as far off as predicting no change. Against internal photoemission, the conduction edges of insulators other than silica lay 0.5 eV too low on silicon, on average, and 0.5 eV too high on germanium. Barriers for holes were 0.7 eV too high on average, and Al₂O₃'s and HfO₂'s on silicon 0.9 to 2.3 eV too high. Nine of the alloy channels weren't compared, SiGe among them. The channel's gap, which the barrier for electrons subtracts, is unchecked, as are the density, the permittivity and the bonds.", "properties": {}}, "caveats": ["By our own rule, a cell is partly crystallised if its cations' strongest Bragg peak is over half a perfect crystal's. Glassy ones have 0.15 to 0.4 of it, and some lie between.", "The hybrid's gaps of these glasses can miss those of real films by about 2 eV either way. Silica's is 9.9 eV against a measured 8.9 (Afanas'ev and Stesmans, 2000)."], "quench_ps": 14.1, "partly_crystallised": false, "density_g_cm3": 3.069, "optical_permittivity_zz": 3.829, "gap_ev": {"r2scan": 3.356, "hse06": 4.547, "dielectric_dependent_pbe0": 5.429, "dielectric_dependent_pbe0_with_vibrations": 5.105}, "cations": {"Al": {"anions_around": 4.5, "median_bond_angstrom": 1.804}, "Ti": {"anions_around": 5.071, "median_bond_angstrom": 1.904}}, "largest_force_left_ev_angstrom": 0.053, "structure_from_learned_potential": {"lattice_angstrom": [[11.622, 0.0, 0.0], [0.0, 11.622, 0.0], [0.0, 0.0, 11.622]], "sites_fractional": [["Al", 0.8722, 0.2439, 0.3156], ["O", 0.6714, 0.3761, 0.5556], ["O", 0.4282, 0.385, 0.5897], ["O", 0.7788, 0.8535, 0.7369], ["O", 0.9182, 0.9531, 0.5199], ["O", 0.122, 0.9267, 0.6237], ["Al", 0.8288, 0.9899, 0.8137], ["Al", 0.4774, 0.1538, 0.0182], ["O", 0.8132, 0.8116, 0.0888], ["Ti", 0.3312, 0.5515, 0.8503], ["O", 0.3244, 0.1351, 0.0118], ["O", 0.4413, 0.921, 0.6565], ["Ti", 0.0396, 0.1331, 0.1234], ["Ti", 0.6978, 0.7271, 0.7899], ["O", 0.8098, 0.6411, 0.9005], ["O", 0.5014, 0.1813, 0.1748], ["O", 0.2442, 0.0199, 0.8079], ["Ti", 0.9991, 0.033, 0.6515], ["O", 0.8702, 0.0928, 0.3191], ["O", 0.8776, 0.2872, 0.4603], ["Ti", 0.2687, 0.2961, 0.0232], ["Al", 0.2249, 0.664, 0.1023], ["O", 0.827, 0.5341, 0.4693], ["O", 0.839, 0.5295, 0.1284], ["Al", 0.2127, 0.1777, 0.479], ["Ti", 0.6093, 0.9069, 0.0124], ["O", 0.6251, 0.4051, 0.094], ["O", 0.0208, 0.6452, 0.039], ["O", 0.8174, 0.0656, 0.6722], ["O", 0.9773, 0.4663, 0.6066], ["O", 0.2813, 0.7996, 0.5909], ["O", 0.7462, 0.3194, 0.2591], ["O", 0.7326, 0.9787, 0.9278], ["O", 0.3699, 0.6287, 0.1546], ["Ti", 0.0899, 0.5044, 0.96], ["Ti", 0.0964, 0.5458, 0.6865], ["O", 0.534, 0.822, 0.1332], ["O", 0.2232, 0.4111, 0.923], ["O", 0.9973, 0.6835, 0.5034], ["Ti", 0.3357, 0.4902, 0.2337], ["Ti", 0.8247, 0.9534, 0.1662], ["O", 0.7629, 0.5795, 0.6917], ["Ti", 0.5418, 0.2912, 0.5424], ["O", 0.1705, 0.5636, 0.2023], ["O", 0.2498, 0.4966, 0.7173], ["O", 0.8209, 0.2744, 0.0477], ["Ti", 0.8656, 0.6682, 0.0472], ["Al", 0.7745, 0.393, 0.1247], ["O", 0.4289, 0.3046, 0.9842], ["O", 0.69, 0.0194, 0.1325], ["Al", 0.0068, 0.5344, 0.4724], ["Ti", 0.1289, 0.7815, 0.5624], ["Ti", 0.8272, 0.3931, 0.5532], ["Ti", 0.8238, 0.4894, 0.802], ["O", 0.1564, 0.553, 0.5303], ["Ti", 0.4047, 0.797, 0.2094], ["O", 0.7854, 0.7666, 0.489], ["O", 0.0775, 0.8511, 0.4053], ["Ti", 0.0146, 0.529, 0.2061], ["Ti", 0.5732, 0.3078, 0.2465], ["Al", 0.2013, 0.9449, 0.1725], ["O", 0.1399, 0.9864, 0.0437], ["Ti", 0.2792, 0.9682, 0.667], ["O", 0.2888, 0.0905, 0.5788], ["O", 0.2876, 0.1661, 0.3472], ["O", 0.8437, 0.1461, 0.8671], ["O", 0.6113, 0.7832, 0.8984], ["O", 0.8307, 0.3457, 0.7161], ["O", 0.0945, 0.0283, 0.246], ["O", 0.5037, 0.0058, 0.9827], ["O", 0.2747, 0.3616, 0.1614], ["O", 0.4076, 0.6235, 0.5721], ["O", 0.0761, 0.1083, 0.471], ["O", 0.9976, 0.4991, 0.8307], ["O", 0.0933, 0.6961, 0.7005], ["O", 0.034, 0.4262, 0.0741], ["Ti", 0.4113, 0.0948, 0.3001], ["O", 0.9544, 0.671, 0.2634], ["O", 0.4798, 0.4294, 0.246], ["Ti", 0.4314, 0.7464, 0.6614], ["Ti", 0.2923, 0.4525, 0.546], ["O", 0.0128, 0.1814, 0.689], ["O", 0.5337, 0.2519, 0.3856], ["O", 0.127, 0.2003, 0.0016], ["O", 0.6482, 0.9595, 0.5342], ["O", 0.3425, 0.5165, 0.3919], ["O", 0.4652, 0.022, 0.4179], ["O", 0.2248, 0.6176, 0.9583], ["O", 0.2349, 0.7998, 0.1569], ["O", 0.4676, 0.4956, 0.8906], ["O", 0.5993, 0.6002, 0.4369], ["O", 0.4279, 0.7488, 0.3507], ["Al", 0.8714, 0.2034, 0.7326], ["Ti", 0.9939, 0.0134, 0.3801], ["O", 0.3787, 0.6926, 0.7943], ["O", 0.6006, 0.7204, 0.6596], ["O", 0.5389, 0.158, 0.6151], ["O", 0.9909, 0.2439, 0.2159], ["Ti", 0.759, 0.1433, 0.9988], ["O", 0.218, 0.3258, 0.5134], ["Ti", 0.5696, 0.3819, 0.9518], ["Al", 0.2067, 0.0702, 0.9427], ["Ti", 0.7768, 0.9093, 0.5797], ["Al", 0.4513, 0.6228, 0.4287], ["O", 0.0106, 0.46, 0.3404], ["O", 0.6151, 0.2102, 0.9597], ["O", 0.9758, 0.966, 0.7879], ["O", 0.9068, 0.0573, 0.0785], ["Al", 0.5126, 0.0198, 0.5611], ["O", 0.878, 0.8894, 0.3003], ["O", 0.7045, 0.4338, 0.8802], ["Ti", 0.9394, 0.7679, 0.3811], ["Ti", 0.7135, 0.6311, 0.5298], ["O", 0.3472, 0.9654, 0.2204]]}, "structure_after_r2scan": {"lattice_angstrom": [[11.629, -0.272, 0.331], [-0.272, 11.212, -0.344], [0.331, -0.344, 11.844]], "sites_fractional": [["Al", 0.84, 0.2437, 0.3197], ["O", 0.6714, 0.4378, 0.5739], ["O", 0.4206, 0.4213, 0.5793], ["O", 0.7552, 0.8603, 0.7046], ["O", 0.9175, 0.9637, 0.4719], ["O", 0.139, 0.9513, 0.5743], ["Al", 0.8431, 0.9714, 0.7845], ["Al", 0.494, 0.1343, 0.0152], ["O", 0.8476, 0.7774, 0.086], ["Ti", 0.3378, 0.5609, 0.8553], ["O", 0.3356, 0.111, 0.0134], ["O", 0.4248, 0.9467, 0.6349], ["Ti", 0.0131, 0.1868, 0.1007], ["Ti", 0.6987, 0.722, 0.7726], ["O", 0.8371, 0.5033, 0.0027], ["O", 0.4963, 0.174, 0.1741], ["O", 0.2346, 0.0335, 0.8081], ["Ti", 0.0098, 0.0456, 0.5903], ["O", 0.8638, 0.0898, 0.294], ["O", 0.8384, 0.2847, 0.4648], ["Ti", 0.2869, 0.2726, 0.0069], ["Al", 0.1988, 0.6434, 0.1168], ["O", 0.8418, 0.549, 0.4907], ["O", 0.8773, 0.4836, 0.1983], ["Al", 0.2166, 0.2115, 0.4848], ["Ti", 0.6057, 0.8838, 0.0007], ["O", 0.6429, 0.4027, 0.0926], ["O", 0.0486, 0.6118, 0.0625], ["O", 0.8358, 0.0651, 0.6532], ["O", 0.9738, 0.4815, 0.6185], ["O", 0.2383, 0.8173, 0.6789], ["O", 0.7361, 0.3008, 0.2402], ["O", 0.7597, 0.9452, 0.9121], ["O", 0.3565, 0.6249, 0.1577], ["Ti", 0.1064, 0.4647, 0.9637], ["Ti", 0.0887, 0.5461, 0.7103], ["O", 0.5073, 0.8254, 0.1167], ["O", 0.2387, 0.3864, 0.9105], ["O", 0.0029, 0.7393, 0.507], ["Ti", 0.3321, 0.4872, 0.2318], ["Ti", 0.8301, 0.9275, 0.1598], ["O", 0.8081, 0.6092, 0.7879], ["Ti", 0.5426, 0.3343, 0.5375], ["O", 0.1697, 0.5221, 0.2072], ["O", 0.2475, 0.5167, 0.7251], ["O", 0.8641, 0.25, 0.0528], ["Ti", 0.9034, 0.6337, 0.117], ["Al", 0.793, 0.3809, 0.1096], ["O", 0.4561, 0.2781, 0.9604], ["O", 0.7002, 0.9837, 0.1126], ["Al", 0.0046, 0.5767, 0.4993], ["Ti", 0.0763, 0.8006, 0.6391], ["Ti", 0.8274, 0.4026, 0.5698], ["Ti", 0.8295, 0.4713, 0.8477], ["O", 0.1496, 0.5991, 0.5635], ["Ti", 0.3817, 0.8, 0.2091], ["O", 0.7767, 0.7667, 0.4863], ["O", 0.0415, 0.9041, 0.2892], ["Ti", 0.0245, 0.4453, 0.2404], ["Ti", 0.5723, 0.3152, 0.2348], ["Al", 0.166, 0.9302, 0.1777], ["O", 0.156, 0.9235, 0.0328], ["Ti", 0.2691, 0.006, 0.6631], ["O", 0.2847, 0.1387, 0.5879], ["O", 0.2943, 0.1992, 0.3545], ["O", 0.872, 0.1221, 0.8541], ["O", 0.6131, 0.7496, 0.8973], ["O", 0.8356, 0.3386, 0.7196], ["O", 0.1012, 0.0927, 0.205], ["O", 0.5156, 0.9862, 0.9544], ["O", 0.2922, 0.3433, 0.1404], ["O", 0.3947, 0.6699, 0.5605], ["O", 0.0804, 0.1337, 0.4583], ["O", 0.0133, 0.4641, 0.8419], ["O", 0.0485, 0.6943, 0.7519], ["O", 0.0566, 0.3674, 0.0698], ["Ti", 0.3946, 0.0993, 0.2928], ["O", 0.9467, 0.682, 0.2662], ["O", 0.4774, 0.4371, 0.2303], ["Ti", 0.3853, 0.78, 0.6735], ["Ti", 0.2852, 0.4924, 0.548], ["O", 0.0292, 0.1798, 0.6755], ["O", 0.5483, 0.2953, 0.385], ["O", 0.1356, 0.1719, 0.994], ["O", 0.642, 0.9752, 0.5244], ["O", 0.3359, 0.5329, 0.3902], ["O", 0.461, 0.042, 0.4053], ["O", 0.2318, 0.6021, 0.9685], ["O", 0.2135, 0.7806, 0.1865], ["O", 0.4646, 0.5127, 0.9186], ["O", 0.5884, 0.6012, 0.4153], ["O", 0.4262, 0.7708, 0.3433], ["Al", 0.8891, 0.1994, 0.7314], ["Ti", 0.0095, 0.0621, 0.3327], ["O", 0.3929, 0.7034, 0.8028], ["O", 0.6207, 0.6676, 0.6517], ["O", 0.5381, 0.1929, 0.5966], ["O", 0.9803, 0.2806, 0.2524], ["Ti", 0.7811, 0.1038, 0.9939], ["O", 0.2006, 0.3631, 0.5216], ["Ti", 0.563, 0.4045, 0.9619], ["Al", 0.2123, 0.035, 0.9555], ["Ti", 0.7711, 0.9226, 0.555], ["Al", 0.4468, 0.6475, 0.4183], ["O", 0.0323, 0.4788, 0.3836], ["O", 0.6489, 0.173, 0.9889], ["O", 0.9766, 0.916, 0.71], ["O", 0.922, 0.0429, 0.0749], ["Al", 0.5105, 0.0458, 0.5415], ["O", 0.8048, 0.8623, 0.2966], ["O", 0.6803, 0.4099, 0.8601], ["Ti", 0.9187, 0.8015, 0.3695], ["Ti", 0.6951, 0.6172, 0.5152], ["O", 0.3147, 0.9674, 0.2282]]}, "run_times": ["r²SCAN and HSE06 on the channel's crystal in our DFT code (8 atoms): 227 s on 16 vCPUs (AMD EPYC).", "melt and quench of the insulator on the channel with PET-MAD, 10 runs (235 atoms): 754 to 1,261 s each on 16 vCPUs (Intel Xeon).", "r²SCAN relaxation of the stack in our DFT code, 10 runs (235 atoms): 223 to 607 s each on 16 vCPUs (Intel Xeon).", "melt, quench and vibrations of the glass with PET-MAD, on its energy's gradient, 6 runs (114 atoms): 4,438 to 4,756 s each on 4 vCPUs (AMD EPYC).", "r²SCAN relaxation of the glass in our DFT code, 6 runs (114 atoms): 216 to 550 s each on 16 vCPUs (AMD EPYC, Intel Xeon).", "levels of the glass in our DFT code, once with HSE06 and twice with dielectric-dependent PBE0, 6 runs (114 atoms): 362 to 529 s each on 16 vCPUs (AMD EPYC, Intel Xeon)."]}